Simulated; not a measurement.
{"formula": "Nb4NiP", "space_group": "P4/mcc", "property": "plasma frequency and Fermi velocity", "method": {"name": "r²SCAN", "program": "The DFT code and BoltzTraP2 26.3.1", "known_error": "In our tests on 28 metals, its plasma frequencies missed the measured ones by 13% in the median and were mostly too high, most of all in the magnets Fe and FeSn, at 1.7 and 2.6 times the measured."}, "notes": ["BoltzTraP2 interpolated the bands from 273 irreducible k-points. The sums over the Fermi surface are at 300 K, without spin–orbit coupling. The plasma frequency is Drude's, unscreened. All electrons are taken to have one mean free path λ, which isn't calculated. Correlations that make electrons heavier are left out.", "The remaining notes are on the crystal's structure and ground state.", "A real form can lie above another if it is made at high pressure or temperature. DFT can also misrank two forms, as r²SCAN puts rutile above anatase, and hcp Co above bcc."], "caution": "The crystal's structure or ground state is in some doubt; see the notes after the results.", "structure": {"cell": {"a": 6.142, "c": 4.963}, "sites": [["Nb", "8m", 0.1625, 0.3381, 0], ["Ni", "2a", 0, 0, 0.25], ["P", "2c", 0.5, 0.5, 0.25]], "relaxed_in": "r²SCAN", "starting_structure": "a calculated one from the Materials Project"}, "values": {"plasma_frequency_eV": 2.87, "rms_fermi_velocity_1e5_m_per_s": 2.58, "resistivity_times_mean_free_path_1e-16_ohm_m2": 16.4, "lowest_plasma_frequency_eV": 2.58, "highest_plasma_frequency_eV": 3.38, "resistivity_times_mean_free_path_along_best_axis_1e-16_ohm_m2": 12.0, "resistivity_times_mean_free_path_along_worst_axis_1e-16_ohm_m2": 20.2}, "ground_state": {"method": "r²SCAN", "program": "dft", "energy_above_hull_meV_per_atom": 107, "magnetic_order": "none"}, "notes_on_the_results": {"notes": ["The plasma frequency is 2.58 eV in the ab plane and 3.38 along c, with a root mean square of 2.87.", "The resistivity times λ is 20.2 × 10⁻¹⁶ Ω m² in the ab plane and 12.0 along c, with a harmonic mean of 16.4.", "The remaining notes are on the crystal's structure and ground state.", "The crystal lies 107 meV per atom above another structure of this formula, one from our own calculations in space group P4/nbm."]}, "run_times": {"this_property": ["r²SCAN single point with band energies (12 atoms, 250 k-points, bands at 54 k-points): 19 s on 4 vCPUs (AMD EPYC).", "r²SCAN single point with band energies, 4 runs (12 atoms, 250 k-points): from 10 s (bands at 120 k-points) to 16 s (bands at 273 k-points) on 16 vCPUs (AMD EPYC), summing to 53 s.", "BoltzTraP2, band interpolation and Boltzmann transport, 3 runs (12 atoms, 8 bands): from 3 s (54 irreducible k-points) to 6 s (273 irreducible k-points) on 4 vCPUs (Intel Xeon), summing to 12 s.", "Together these used 16 vCPU-minutes."]}}